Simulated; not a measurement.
{"formula": "TiFeIr4Zn2", "space_group": "P4/mmm", "property": "magnetocrystalline anisotropy and orbital moments", "method": {"name": "r²SCAN with spin–orbit coupling, in the projected form, by second variation, summed by tetrahedra", "program": "dft", "known_error": "On 20 ferromagnetic metals in our tests, given their measured structures and orders, it had the measured easy direction for 16 and the anisotropy constant within a factor of two for 10, but another order can reverse its sign. r²SCAN has no unique form for spins that can tilt. On 60 random magnets with small cells, in the DFT code but with smearing, older PAW data and coarser k-meshes, the spin–orbit part in its multicollinear form, which we trust less, differed from the projected form's by a median of 21%, and had the other sign for 6. In the projected form, second variation came within 10% of self-consistent runs for 56 of the 58 of those that had both."}, "notes": ["With so heavy an element, second variation can be a third off a self-consistent result.", "The anisotropy is for 0 K, and includes the dipolar energy. We haven't tested the orbital moments against measurements.", "The remaining notes are on the crystal's structure and ground state.", "r²SCAN can give a metal moments that are too large, or that the real one lacks, and can choose the wrong order."], "structure": {"cell": {"a": 4.266, "c": 6.045}, "sites": [["Ti", "1a", 0, 0, 0], ["Fe", "1d", 0.5, 0.5, 0.5], ["Ir", "4i", 0, 0.5, 0.2541], ["Zn", "1b", 0, 0, 0.5], ["Zn", "1c", 0.5, 0.5, 0]], "relaxed_in": "r²SCAN", "starting_structure": "a calculated one from the Open Quantum Materials Database"}, "values": {"anisotropy_constant_MJ_per_m3": -6.44, "anisotropy_energy_meV_per_magnetic_atom": -4.4, "easy_plane_at_right_angles_to": "c", "direction_is_clear_of_the_k_point_error": true, "field_that_turns_it_out_of_the_plane_T": 36, "spin_magnetisation_T": 0.46, "orbital_moments_μB": {"spins along c": {"Ti": 0.002, "Fe": 0.1, "Ir": 0.032}, "spins along a": {"Ti": -0.014, "Fe": 0.109, "Ir": 0.026}}}, "ground_state": {"method": "r²SCAN", "program": "dft", "energy_above_hull_meV_per_atom": 0, "magnetic_order": "ferromagnetic"}, "notes_on_the_results": {"notes": ["Spin–orbit coupling is added to the collinear state by second variation. In r²SCAN the spin moments within atomic spheres are Ti −0.10, Fe 3.41, Ir 0.28 μB.", "The spins lie in the plane at right angles to c. Along c they cost 4.42 meV per magnetic atom more, so K = −6.44 MJ/m³, to within about 0.09 from the k-points and how they are summed.", "In meV per magnetic atom, the energy along a less that along c is made of −4.35 from spin–orbit coupling in second variation with smearing, −0.06 from removing the smearing and −0.02 from the dipolar fields between the atoms (without a sample's shape). Half the change in each element's spin–orbit energy is Ti +0.01, Fe −0.08, Ir −3.37, Zn −0.02. That splits what two elements cause together equally between them, and would add up to the first part if second order were exact.", "Orbital moments are means over a site's atoms, projected on orthogonalised (Löwdin) atomic orbitals, in second variation, and positive where parallel to the atom's spin.", "As a magnet it has no easy axis, and so no magnetic hardness.", "The dipolar part is summed over the spin density of the run without spin–orbit coupling. It leaves out each atom's field on itself, taking an atom to be all the points that lie nearest to it.", "In its projected form, r²SCAN sees the spin density only along the direction that is being tested, so a tilt of the spins away from that direction has no exchange field.", "The finest k-mesh has 11,664 points. The directions' energies are summed on it by tetrahedra, which have no smearing but converge more slowly with the k-mesh. The density, the spin and orbital moments and the elements' shares have a Gaussian smearing of 0.1 eV. The PAW data and the cutoff, of 627 eV, are the defaults of the DFT code."]}, "run_times": {"this_property": ["r²SCAN single point (8 atoms, 432 k-points, spin-polarised): 52 s on 4 vCPUs (Intel Xeon).", "NumPy and SciPy, dipolar sum over the spin density: 9 s on 4 vCPUs (Intel Xeon).", "r²SCAN single point with force-theorem magnetic anisotropy, continued from the converged state, 2 runs (8 atoms, 432 k-points, spin-polarised): 8.1 min (3,456-point k-mesh for the non-self-consistent bands) and 18 min (11,664-point k-mesh for the non-self-consistent bands) on 4 vCPUs (Intel Xeon).", "Together these used 1.8 vCPU-hours."]}}